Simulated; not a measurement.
{"material": "amorphous Sr₀.₉Ta₀.₁O₁.₁₅ on 4H-SiC", "family": "amorphous insulators on GaN and silicon carbide", "design": {"channel": "4H-SiC", "host": "Sr", "guest": "Ta", "share": 0.1, "nitrogen": 0}, "what": "one cell of amorphous Sr₀.₉Ta₀.₁O₁.₁₅", "formula": "Sr41Ta4O51", "method": "Quenched from the melt with the learned potential PET-MAD, which also gave the vibrations, and relaxed with its cell in r²SCAN (our DFT code). The gap with vibrations is from one snapshot, so its difference from the gap at rest is noisy. A gap is at Γ. It passes over one filled level for every 20 anions, and up to as many empty ones that are spread over fewer than ten atoms. Our DFT code is version 0.2.0, and VASP is version 6.6.1, in our patched build r10. PET-MAD gives forces in two ways, as the gradient of its energy and by a quicker direct prediction, which needn't agree with it. This cell was quenched with the gradient, and the glasses in the method's own check against measurements with the direct forces. The optical permittivity is from r²SCAN in VASP.", "check_against_measurements": {"summary": "Barriers for holes were compared with 18 photoemission values from three groups, mostly of simple oxides on GaN. A change of insulator within one group's values was 0.63 eV off, against 1.03 eV for predicting no change, but among the metal oxides alone it was hardly better than predicting no change. Barriers for electrons failed the same check (1.6 eV off, no better than no change), and oxynitrides, the interface's own dipole and the other properties are unchecked.", "properties": {"barrier for holes": {"bar": "missed, with an error in a change of 0.63 eV, where 0.5 was allowed and predicting no change gives 1.03", "least_change_taken_as_resolved": "0.65 eV"}}, "failed": {"barrier for electrons": "an error in a change of 1.63 eV, against a bar of 0.50 and 1.60 for predicting no change"}}, "known_limit": "Against 12 measured cases on GaN and SiC, ten of this method's conduction edges were within about 0.8 eV, as often high as low. MgO's was about 3 eV too low, and that of an oxide of Al and Ti 1.5 eV too high. So a change in the barrier for electrons between insulators was no better than predicting none.", "caveats": ["By our own rule, a cell is partly crystallised if its cations' strongest Bragg peak is over half a perfect crystal's. Glassy ones have 0.15 to 0.4 of it, and some lie between.", "The hybrid's gaps of these glasses can miss those of real films by about 2 eV either way. Silica's is 9.9 eV against a measured 8.9 (Afanas'ev and Stesmans, 2000), and MgO's barriers on GaN are 2.3 eV for holes and 0.1 for electrons, against a measured 1.2 and 2.8 (Supardan and colleagues, 2019)."], "quench_ps": 13.8, "partly_crystallised": false, "density_g_cm3": 4.709, "optical_permittivity_zz": 3.342, "gap_ev": {"r2scan": 2.778, "hse06": 3.714, "dielectric_dependent_pbe0": 4.853, "dielectric_dependent_pbe0_with_vibrations": 4.676}, "cations": {"Sr": {"anions_around": 5.293, "median_bond_angstrom": 2.504}, "Ta": {"anions_around": 5.0, "median_bond_angstrom": 1.942}}, "largest_force_left_ev_angstrom": 0.025, "structure_from_learned_potential": {"lattice_angstrom": [[12.211, 0.0, 0.0], [0.0, 12.211, 0.0], [0.0, 0.0, 12.211]], "sites_fractional": [["Sr", 0.3968, 0.9111, 0.9084], ["Sr", 0.0611, 0.2476, 0.098], ["O", 0.9432, 0.8228, 0.3428], ["Sr", 0.3718, 0.4197, 0.3166], ["O", 0.5439, 0.166, 0.1234], ["O", 0.9283, 0.3442, 0.6948], ["O", 0.7774, 0.8383, 0.8383], ["Sr", 0.4908, 0.1858, 0.8778], ["O", 0.9989, 0.5963, 0.7523], ["Sr", 0.723, 0.0608, 0.4994], ["O", 0.7576, 0.4432, 0.5854], ["Ta", 0.3934, 0.6374, 0.8658], ["Sr", 0.1581, 0.7679, 0.348], ["Sr", 0.8907, 0.6377, 0.4281], ["O", 0.7212, 0.2318, 0.4018], ["O", 0.2521, 0.4539, 0.5597], ["O", 0.4862, 0.723, 0.9681], ["O", 0.0357, 0.432, 0.0131], ["O", 0.2909, 0.9202, 0.3036], ["Sr", 0.3852, 0.7178, 0.1523], ["Sr", 0.6433, 0.4138, 0.4185], ["O", 0.1624, 0.1395, 0.6344], ["Sr", 0.3804, 0.16, 0.5859], ["O", 0.1801, 0.0893, 0.1824], ["Sr", 0.1776, 0.6024, 0.6652], ["O", 0.5256, 0.7949, 0.5551], ["Sr", 0.133, 0.4816, 0.4006], ["O", 0.2056, 0.9613, 0.9923], ["O", 0.8928, 0.9267, 0.5667], ["Sr", 0.1623, 0.7787, 0.9335], ["Sr", 0.5022, 0.9008, 0.3826], ["Sr", 0.1137, 0.3268, 0.6122], ["Sr", 0.8051, 0.1094, 0.225], ["Sr", 0.4231, 0.4421, 0.6576], ["O", 0.988, 0.5002, 0.5423], ["O", 0.8588, 0.2798, 0.125], ["O", 0.5064, 0.5215, 0.5008], ["Sr", 0.9337, 0.5835, 0.9368], ["O", 0.2136, 0.7345, 0.5327], ["O", 0.7743, 0.6138, 0.0741], ["Sr", 0.9168, 0.7904, 0.7197], ["Sr", 0.7443, 0.0367, 0.8738], ["Sr", 0.2363, 0.4117, 0.9553], ["Sr", 0.5969, 0.9776, 0.1059], ["O", 0.3178, 0.7501, 0.7968], ["O", 0.3559, 0.224, 0.3717], ["O", 0.0183, 0.5915, 0.2788], ["Sr", 0.6266, 0.637, 0.6104], ["O", 0.4947, 0.269, 0.6983], ["O", 0.5482, 0.4104, 0.2339], ["O", 0.5234, 0.5984, 0.7842], ["O", 0.527, 0.0534, 0.516], ["O", 0.9996, 0.1457, 0.9004], ["Sr", 0.6564, 0.3144, 0.0853], ["Sr", 0.5399, 0.9437, 0.6785], ["Sr", 0.396, 0.6716, 0.4541], ["O", 0.8036, 0.4984, 0.8119], ["O", 0.1118, 0.9529, 0.4594], ["O", 0.2373, 0.377, 0.1586], ["O", 0.9913, 0.7546, 0.0053], ["O", 0.3043, 0.2302, 0.9464], ["Sr", 0.8851, 0.3097, 0.8997], ["Sr", 0.9798, 0.9553, 0.9657], ["Sr", 0.6769, 0.6832, 0.9038], ["Sr", 0.8853, 0.3191, 0.469], ["Sr", 0.8691, 0.7824, 0.1496], ["O", 0.6898, 0.2485, 0.9008], ["O", 0.8241, 0.6484, 0.6176], ["O", 0.2942, 0.6139, 0.9946], ["Ta", 0.2492, 0.948, 0.1541], ["O", 0.07, 0.9135, 0.7788], ["O", 0.3966, 0.939, 0.1093], ["O", 0.3126, 0.5151, 0.8033], ["O", 0.9206, 0.0771, 0.3815], ["O", 0.3606, 0.0118, 0.7374], ["Sr", 0.6306, 0.5918, 0.2163], ["Sr", 0.1761, 0.1394, 0.384], ["Sr", 0.5435, 0.1712, 0.331], ["Sr", 0.2153, 0.9076, 0.6356], ["O", 0.192, 0.8025, 0.1451], ["O", 0.2803, 0.6041, 0.2963], ["O", 0.7725, 0.1109, 0.6861], ["O", 0.5184, 0.7309, 0.2849], ["O", 0.5614, 0.0005, 0.8955], ["O", 0.7734, 0.5244, 0.3299], ["Sr", 0.6927, 0.2914, 0.7078], ["Sr", 0.3473, 0.2106, 0.1387], ["O", 0.6483, 0.0046, 0.2978], ["Sr", 0.1983, 0.1004, 0.8406], ["Sr", 0.9707, 0.087, 0.6981], ["Sr", 0.1568, 0.5678, 0.1436], ["Sr", 0.8883, 0.4723, 0.1829], ["Ta", 0.8818, 0.506, 0.6723], ["Ta", 0.9655, 0.9425, 0.435], ["O", 0.069, 0.2981, 0.4173], ["O", 0.8155, 0.9651, 0.0838]]}, "structure_after_r2scan": {"lattice_angstrom": [[12.296, -0.056, -0.254], [-0.056, 12.297, -0.097], [-0.254, -0.097, 11.975]], "sites_fractional": [["Sr", 0.3965, 0.9083, 0.908], ["Sr", 0.0662, 0.2737, 0.1699], ["O", 0.9336, 0.8295, 0.329], ["Sr", 0.3694, 0.4099, 0.3314], ["O", 0.5409, 0.1665, 0.1224], ["O", 0.0111, 0.3909, 0.7349], ["O", 0.6993, 0.7975, 0.7702], ["Sr", 0.5028, 0.1898, 0.89], ["O", 0.9987, 0.6203, 0.7575], ["Sr", 0.7299, 0.073, 0.5128], ["O", 0.8114, 0.3937, 0.5826], ["Ta", 0.371, 0.6324, 0.8647], ["Sr", 0.1497, 0.7698, 0.3403], ["Sr", 0.8963, 0.6422, 0.4275], ["O", 0.7156, 0.2274, 0.3897], ["O", 0.2674, 0.4517, 0.537], ["O", 0.4643, 0.7243, 0.9704], ["O", 0.0198, 0.442, 0.0251], ["O", 0.2784, 0.9301, 0.3082], ["Sr", 0.3758, 0.7165, 0.1541], ["Sr", 0.653, 0.4112, 0.4362], ["O", 0.1739, 0.1432, 0.6183], ["Sr", 0.3938, 0.1486, 0.593], ["O", 0.169, 0.0847, 0.172], ["Sr", 0.1646, 0.5902, 0.6581], ["O", 0.5058, 0.7926, 0.5577], ["Sr", 0.1373, 0.4942, 0.3906], ["O", 0.2167, 0.9618, 0.9826], ["O", 0.8787, 0.916, 0.5628], ["Sr", 0.1364, 0.7829, 0.9112], ["Sr", 0.5038, 0.894, 0.3872], ["Sr", 0.125, 0.326, 0.5866], ["Sr", 0.8027, 0.1068, 0.2348], ["Sr", 0.4262, 0.4381, 0.6645], ["O", 0.0048, 0.5043, 0.5355], ["O", 0.8652, 0.2941, 0.1865], ["O", 0.5217, 0.5185, 0.5185], ["Sr", 0.9188, 0.5903, 0.9296], ["O", 0.2054, 0.7184, 0.5231], ["O", 0.7608, 0.6296, 0.0773], ["Sr", 0.8919, 0.7907, 0.7309], ["Sr", 0.7524, 0.0601, 0.8877], ["Sr", 0.2102, 0.3993, 0.9353], ["Sr", 0.5911, 0.9796, 0.1059], ["O", 0.2967, 0.7438, 0.7906], ["O", 0.3577, 0.2136, 0.3712], ["O", 0.0172, 0.6018, 0.2692], ["Sr", 0.6282, 0.6587, 0.6293], ["O", 0.5089, 0.2681, 0.7046], ["O", 0.5459, 0.4095, 0.2485], ["O", 0.5037, 0.5898, 0.7942], ["O", 0.5398, 0.048, 0.522], ["O", 0.0131, 0.1477, 0.8847], ["Sr", 0.6651, 0.312, 0.1166], ["Sr", 0.5536, 0.9311, 0.6904], ["Sr", 0.3911, 0.6562, 0.4625], ["O", 0.8132, 0.4771, 0.7994], ["O", 0.1019, 0.9399, 0.4706], ["O", 0.2351, 0.3766, 0.1566], ["O", 0.9546, 0.7829, 0.9645], ["O", 0.3152, 0.2368, 0.9354], ["Sr", 0.9141, 0.3129, 0.8962], ["Sr", 0.01, 0.9912, 0.9896], ["Sr", 0.6447, 0.6832, 0.9124], ["Sr", 0.888, 0.3256, 0.403], ["Sr", 0.8619, 0.8006, 0.1309], ["O", 0.7069, 0.2513, 0.9236], ["O", 0.8256, 0.6273, 0.6098], ["O", 0.2794, 0.6062, 0.9908], ["Ta", 0.247, 0.9485, 0.1508], ["O", 0.068, 0.9171, 0.7716], ["O", 0.3964, 0.9356, 0.1201], ["O", 0.2962, 0.5076, 0.7955], ["O", 0.9234, 0.0804, 0.3952], ["O", 0.3639, 0.0042, 0.7361], ["Sr", 0.6262, 0.5898, 0.2308], ["Sr", 0.1852, 0.1191, 0.3909], ["Sr", 0.5405, 0.1579, 0.3343], ["Sr", 0.2214, 0.8858, 0.6356], ["O", 0.1783, 0.8094, 0.1357], ["O", 0.2765, 0.6053, 0.2923], ["O", 0.792, 0.1254, 0.7022], ["O", 0.5099, 0.7211, 0.2932], ["O", 0.5681, 0.0031, 0.9024], ["O", 0.78, 0.5149, 0.3359], ["Sr", 0.7015, 0.302, 0.7243], ["Sr", 0.3442, 0.2138, 0.1318], ["O", 0.6532, 0.995, 0.299], ["Sr", 0.2108, 0.1032, 0.828], ["Sr", 0.984, 0.0795, 0.6908], ["Sr", 0.1573, 0.5607, 0.136], ["Sr", 0.8812, 0.493, 0.1723], ["Ta", 0.9034, 0.4971, 0.6679], ["Ta", 0.9559, 0.9394, 0.4366], ["O", 0.0808, 0.2981, 0.3742], ["O", 0.8222, 0.9871, 0.0719]]}, "run_times": ["r²SCAN and HSE06 on the channel's crystal in our DFT code (8 atoms): 8 s on 16 vCPUs (Intel Xeon).", "melt and quench of the insulator on the channel with PET-MAD, 10 runs (272 atoms): 841 to 1,869 s each on 16 vCPUs (AMD EPYC, Intel Xeon).", "r²SCAN relaxation of the stack in our DFT code, 10 runs (368 atoms): 264 to 881 s each on 16 vCPUs (Intel Xeon).", "melt, quench and vibrations of the glass with PET-MAD, on its energy's gradient, 6 runs (96 atoms): 2,434 to 3,887 s each on 4 vCPUs (AMD EPYC).", "r²SCAN relaxation of the glass in our DFT code, 6 runs (96 atoms): 154 to 487 s each on 16 vCPUs (AMD EPYC, Intel Xeon).", "levels of the glass in our DFT code, once with HSE06 and twice with dielectric-dependent PBE0, 6 runs (96 atoms): 312 to 666 s each on 16 vCPUs (AMD EPYC, Intel Xeon)."]}